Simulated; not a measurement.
{"formula": "Sr6Ge5N2", "space_group": "Pmmn", "property": "Raman spectrum", "method": {"name": "harmonic modes at Γ, from force constants by perturbation theory in r²SCAN", "program": "The DFT code, with our own scripts for the modes and their symmetries", "known_error": "In our tests on 8 metals, half of 23 measured Raman lines were met within 2.1%, but three were 13 to 15% off."}, "notes": ["Only a few kinds of bond are examined in naming a mode's motion, so it may also stretch others.", "The lines' areas aren't calculated.", "The k-points can move a metal's low modes far: in our tests a denser mesh raised one by half in one metal, and made a large imaginary one real in another."], "caution": "Some of these results are doubtful; see the notes after them.", "structure": {"origin_choice": 2, "cell": {"a": 4.024, "b": 17.988, "c": 9.112}, "sites": [["Sr", "2a", 0.25, 0.25, 0.241], ["Sr", "2b", 0.25, 0.75, 0.1626], ["Sr", "4e", 0.25, 0.0661, 0.8859], ["Sr", "4e", 0.25, 0.6104, 0.4635], ["Ge", "2a", 0.25, 0.25, 0.5804], ["Ge", "4e", 0.25, 0.0554, 0.2627], ["Ge", "4e", 0.25, 0.6194, 0.8542], ["N", "4e", 0.25, 0.1669, 0.7071]], "relaxed_in": "r²SCAN", "starting_structure": "a calculated one from the Materials Project"}, "values": {"lines_allowed_by_symmetry": 39, "strongest_line_cm-1": null, "strongest_line_percent_of_area": null, "strongest_line_efficiency_1e-9_per_cm_per_sr": null, "total_efficiency_1e-9_per_cm_per_sr": null, "lines": [{"frequency_cm-1": 43, "symmetry": "B3g", "kinetic_energy_and_motion": "Ge 62%, Sr 36%"}, {"frequency_cm-1": 44, "symmetry": "Ag", "kinetic_energy_and_motion": "Sr 59%, Ge 37%"}, {"frequency_cm-1": 50, "symmetry": "B2g", "kinetic_energy_and_motion": "Sr 65%, Ge 30%"}, {"frequency_cm-1": 67, "symmetry": "Ag", "kinetic_energy_and_motion": "Ge 63%, Sr 36%"}, {"frequency_cm-1": 70, "symmetry": "B3g", "kinetic_energy_and_motion": "Sr 77%, Ge 18%"}, {"frequency_cm-1": 72, "symmetry": "B2g", "kinetic_energy_and_motion": "Sr 56%, Ge 42%"}, {"frequency_cm-1": 85, "symmetry": "B1g", "kinetic_energy_and_motion": "Sr 68%, Ge 32%"}, {"frequency_cm-1": 87, "symmetry": "B3g", "kinetic_energy_and_motion": "Ge 54%, Sr 46%"}, {"frequency_cm-1": 90, "symmetry": "B3g", "kinetic_energy_and_motion": "Sr 64%, Ge 36%"}, {"frequency_cm-1": 95, "symmetry": "B2g", "kinetic_energy_and_motion": "Sr 99%"}, {"frequency_cm-1": 100, "symmetry": "B1g", "kinetic_energy_and_motion": "Ge 67%, Sr 33%"}, {"frequency_cm-1": 103, "symmetry": "Ag", "kinetic_energy_and_motion": "Sr 87%"}, {"frequency_cm-1": 104, "symmetry": "Ag", "kinetic_energy_and_motion": "Ge 67%, Sr 33%"}, {"frequency_cm-1": 104, "symmetry": "B3g", "kinetic_energy_and_motion": "Ge 54%, Sr 45%"}, {"frequency_cm-1": 113, "symmetry": "B2g", "kinetic_energy_and_motion": "Sr 80%, Ge 20%"}, {"frequency_cm-1": 113, "symmetry": "B1g", "kinetic_energy_and_motion": "Sr 96%"}, {"frequency_cm-1": 116, "symmetry": "B2g", "kinetic_energy_and_motion": "Sr 61%, Ge 39%"}, {"frequency_cm-1": 124, "symmetry": "Ag", "kinetic_energy_and_motion": "Sr 63%, Ge 37%"}, {"frequency_cm-1": 126, "symmetry": "Ag", "kinetic_energy_and_motion": "Ge 65%, Sr 35%"}, {"frequency_cm-1": 129, "symmetry": "B3g", "kinetic_energy_and_motion": "Sr 76%, Ge 23%"}, {"frequency_cm-1": 139, "symmetry": "Ag", "kinetic_energy_and_motion": "Sr 75%, Ge 25%"}, {"frequency_cm-1": 139, "symmetry": "B3g", "kinetic_energy_and_motion": "Sr 69%, Ge 30%"}, {"frequency_cm-1": 144, "symmetry": "B3g", "kinetic_energy_and_motion": "Sr 68%, Ge 29%"}, {"frequency_cm-1": 147, "symmetry": "Ag", "kinetic_energy_and_motion": "Sr 91%"}, {"frequency_cm-1": 152, "symmetry": "B2g", "kinetic_energy_and_motion": "Ge 55%, Sr 36%; shifts GeN₂ groups"}, {"frequency_cm-1": 159, "symmetry": "B3g", "kinetic_energy_and_motion": "Sr 63%, Ge 35%"}, {"frequency_cm-1": 161, "symmetry": "Ag", "kinetic_energy_and_motion": "Sr 88%"}, {"frequency_cm-1": 203, "symmetry": "B3g", "kinetic_energy_and_motion": "Ge 48%, Sr 41%"}, {"frequency_cm-1": 214, "symmetry": "Ag", "kinetic_energy_and_motion": "Ge 59%, Sr 30%; shifts GeN₂ groups"}, {"frequency_cm-1": 217, "symmetry": "B3g", "kinetic_energy_and_motion": "Ge 55%, N 33%"}, {"frequency_cm-1": 220, "symmetry": "Ag", "kinetic_energy_and_motion": "Ge 97%; stretches Ge–Ge"}, {"frequency_cm-1": 222, "symmetry": "B3g", "kinetic_energy_and_motion": "N 52%, Ge 45%"}, {"frequency_cm-1": 224, "symmetry": "B1g", "kinetic_energy_and_motion": "Ge 98%; stretches Ge–Ge"}, {"frequency_cm-1": 225, "symmetry": "B2g", "kinetic_energy_and_motion": "Ge 97%; stretches Ge–Ge"}, {"frequency_cm-1": 234, "symmetry": "B1g", "kinetic_energy_and_motion": "N 99%; turns GeN₂ groups"}, {"frequency_cm-1": 250, "symmetry": "B2g", "kinetic_energy_and_motion": "N 83%, Ge 16%; turns GeN₂ groups"}, {"frequency_cm-1": 395, "symmetry": "Ag", "kinetic_energy_and_motion": "N 89%; bends GeN₂ groups"}, {"frequency_cm-1": 623, "symmetry": "B3g", "kinetic_energy_and_motion": "N 89%; stretches Ge–N antisymmetrically"}, {"frequency_cm-1": 648, "symmetry": "Ag", "kinetic_energy_and_motion": "N 94%; stretches Ge–N symmetrically"}], "optical_modes_by_where_symmetry_allows_them": {"Raman": "13Ag + 5B1g + 8B2g + 13B3g", "infrared": "12B1u + 12B2u + 7B3u", "neither Raman nor infrared": "5Au"}}, "ground_state": {"method": "r²SCAN", "program": "dft", "energy_above_hull_meV_per_atom": 0, "magnetic_order": "none"}, "notes_on_the_results": {"notes": ["In r²SCAN the crystal has no gap, so any laser would be in resonance.", "A separate calculation of its harmonic spectrum, by frozen waves, found no imaginary mode at its own wavevectors."]}, "run_times": {"this_property": ["r²SCAN DFPT Γ-point phonons with their ground state (26 atoms, 128 k-points): 2.4 h on 16 vCPUs (Intel Xeon)."]}}